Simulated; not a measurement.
{"formula": "Cu5Si", "space_group": "P4/mmm", "property": "relaxed structure and formation energy", "method": {"name": "r²SCAN", "program": "dft", "known_error": "On alloys and other crystals with few anions or none in our tests, it missed measured formation enthalpies by 0.05 eV per atom and volumes by 1.5% on average. Its competing phases and elements may have used any of our builds. Put on one zero, their energies agreed within 0.13 meV per atom in nine of ten, but about one magnetic run in fifty ended in another state."}, "notes": ["A learned potential took the relaxation's first steps, and DFT finished it. No distortion of lower symmetry was looked for, except any that an order of spins or orbitals brings, so the crystal may be unstable against one.", "The hull is built from a list of measured and predicted phases of these elements, in the same method. Most of those were relaxed by a learned potential and then loosely by DFT, which in a few left the potential's cell as it was.", "In our tests the cohesive energies of 22 transition metals missed by 0.4 eV per atom on average, and a compound carries its elements' errors in proportion.", "The states at the Fermi level are averaged over about 0.1 eV.", "A label such as Cu1 counts that element's sites, in the structure's order.", "The formation energy is relative to fcc Cu and diamond Si."], "caution": "Some of these results are doubtful; see the notes after them.", "structure": {"cell": {"a": 2.559, "c": 10.72}, "sites": [["Cu", "1a", 0, 0, 0], ["Cu", "2g", 0, 0, 0.3327], ["Cu", "2h", 0.5, 0.5, 0.1631], ["Si", "1d", 0.5, 0.5, 0.5]], "relaxed_in": "r²SCAN", "before_relaxation": {"source": "a calculated one from the Alexandria database", "space_group": "P4/mmm", "cell": {"a": 2.588, "c": 10.949}, "sites": [["Cu", "1a", 0, 0, 0], ["Cu", "2g", 0, 0, 0.333], ["Cu", "2h", 0.5, 0.5, 0.1642], ["Si", "1d", 0.5, 0.5, 0.5]]}}, "values": {"formation_energy_eV_per_atom": 0.061, "energy_above_hull_meV_per_atom": 128, "cohesive_energy_eV_per_atom": 3.96, "band_gap_eV": 0.0, "states_at_fermi_level_per_eV_per_atom": 0.27, "unenhanced_sommerfeld_coefficient_mJ_per_K2_per_mol_of_atoms": 0.63, "density_g_per_cm3": 8.18, "volume_Å3_per_atom": 11.7, "magnetic_order": "none", "dimensions_of_bonding": 3, "is_polar": false, "nearest_neighbours_Å": {"Cu–Cu": 2.52, "Cu–Si": 2.55}, "neighbours": {"Cu1": "12 Cu (8 at 2.52 and 4 at 2.56 Å) [cuboctahedron]", "Cu2": "4 Si at 2.55 Å and 8 Cu at 2.56 Å [cuboctahedron]", "Cu3": "12 Cu (4 at 2.52 and 8 at 2.56 Å) [cuboctahedron]", "Si": "8 Cu at 2.55 Å and 4 Si at 2.56 Å [cuboctahedron]"}, "lowest_mixture_of_other_formulas": [{"formula": "Cu4Si", "space_group": "P2_13", "share_of_atoms": 0.833, "formation_energy_eV_per_atom": -0.081, "structure_is_from": "our own calculations"}, {"formula": "Cu", "share_of_atoms": 0.167}], "energy_above_that_mixture_meV_per_atom": 128}, "measured": ["Measured on Cu5Si (cubic, P4332): density 7.9 g/cm³."], "notes_on_the_results": {"notes": ["Another structure of this formula, one from Alexandria in space group P-62m, lies 113 meV per atom below the crystal. That structure has a formation energy of −0.053 eV per atom and 11.5 Å³ per atom, and is listed with 6 atoms in its primitive cell. On its own mesh of k-points, that structure's gap is zero in r²SCAN.", "No lower state came from starting with parallel spins."]}, "run_times": {"relaxation_and_ground_state": ["The learned potential PET-MAD, first guess at the structure, which DFT may not use (6 atoms): 16 s on 4 vCPUs (AMD EPYC).", "r²SCAN single point, 5 runs (6 atoms): from 6 s (484 k-points, light settings) to 10 s (1,176 k-points) on 4 vCPUs (AMD EPYC), summing to 41 s.", "r²SCAN relaxation (6 atoms, 512 k-points, 6 steps): 13 s on 4 vCPUs (AMD EPYC).", "r²SCAN single point with band energies (6 atoms, 676 k-points, bands at 291 k-points): 12 s on 4 vCPUs (AMD EPYC).", "Together these used 5.5 vCPU-minutes."]}}